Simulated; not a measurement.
{"formula": "CaAu2S2", "space_group": "I4_1/amd", "property": "relaxed structure and formation energy", "method": {"name": "r²SCAN", "program": "our DFT code", "known_error": "On compounds other than oxides and halides in our tests, it missed measured formation enthalpies by 0.06 eV per atom and volumes by 1.6% on average. Its competing phases and elements may have used any of our builds. Put on one zero, their energies agreed within 0.13 meV per atom in nine of ten, but about one magnetic run in fifty ended in another state."}, "notes": ["A learned potential took the relaxation's first steps, and DFT finished it. No distortion of lower symmetry was looked for, except any that an order of spins or orbitals brings, so the crystal may be unstable against one.", "The values with spin–orbit coupling rest on a further run, with no atom moved. All the others leave it out. In our tests on six compounds, our DFT code and VASP differed by 0.01 eV per atom on average in the coupling's effect on the formation energy.", "The hull is built from a list of measured and predicted phases of these elements, in the same method. Most of those were relaxed by a learned potential and then loosely by DFT, which in a few left the potential's cell as it was.", "In our tests the cohesive energies of 22 transition metals missed by 0.4 eV per atom on average, and a compound carries its elements' errors in proportion.", "The formation energy is relative to fcc Ca, fcc Au and orthorhombic S₈.", "Our list of phases has no other structure of this formula, so none was compared.", "The gap in r²SCAN is typically 20 to 30% too narrow, by our tests.", "With spin–orbit coupling a gap in r²SCAN is usually too narrow, so it needn't be nearer the real one than the gap without."], "values": {"formation_energy_eV_per_atom": -0.969, "energy_above_hull_meV_per_atom": 82, "cohesive_energy_eV_per_atom": 3.94, "band_gap_eV": 1.72, "gap_is_direct": true, "least_direct_gap_eV": 1.72, "density_g_per_cm3": 7.41, "volume_Å3_per_atom": 22.33, "magnetic_order": "none", "formation_energy_with_spin_orbit_eV_per_atom": -0.954, "band_gap_with_spin_orbit_eV": 1.42, "least_direct_gap_with_spin_orbit_eV": 1.42, "dimensions_of_bonding": 3, "is_polar": false, "nearest_neighbours_Å": {"Au–S": 2.32, "Ca–S": 2.87}, "neighbours": {"Ca": "6 S (2 at 2.87 and 4 at 3.01 Å) [CaS₆ octahedron, angles 86 to 94°]", "Au": "2 S at 2.32 Å (180° apart) and 2 Au at 3.01 Å", "S": "2 Au at 2.32 Å (81° apart) and 3 Ca (1 at 2.87 and 2 at 3.01 Å)"}, "shortest_distances_of_other_pairs_Å": {"Ca–Au": 3.7}, "lowest_mixture_of_other_formulas": [{"formula": "Au2S", "space_group": "Pn-3m", "share_of_atoms": 0.6, "formation_energy_eV_per_atom": -0.112, "structure_is_from": "the Materials Project"}, {"formula": "CaS", "space_group": "Fm-3m", "share_of_atoms": 0.4, "formation_energy_eV_per_atom": -2.461, "structure_is_from": "the Materials Project"}], "energy_above_that_mixture_meV_per_atom": 82}, "structure": {"origin_choice": 2, "cell": {"a": 6.012, "c": 12.358}, "sites": [["Ca", "4a", 0, 0.75, 0.125], ["Au", "8d", 0, 0, 0.5], ["S", "8e", 0, 0.25, 0.1069]], "relaxed_in": "r²SCAN", "before_relaxation": {"source": "a guess, made by putting other elements into another crystal's structure, and relaxing or resizing it with learned potentials", "space_group": "I4_1/amd", "origin_choice": 2, "cell": {"a": 6.08, "c": 12.22}, "sites": [["Ca", "4a", 0, 0.75, 0.125], ["Au", "8d", 0, 0, 0.5], ["S", "8e", 0, 0.25, 0.1063]]}}, "notes_on_the_results": {"notes": ["Through its 6 S, Ca shares edges with 4 Ca, and corners with 4 Ca (Ca–S–Ca 172°). That count leaves out Au.", "The relaxed crystal is itself among the listed phases, one built by analogy with a form of BaAu₂S₂.", "No moments survive from a start with parallel spins.", "The band gap is direct, at Γ. The conduction bands are as low at the zone-boundary point k = (0, 0, 1), to within 0.01 eV. Here k is in the reciprocal axes of the conventional cell."]}, "run_times": {"relaxation_and_ground_state": ["The learned potential PET-MAD, first guess at the structure, which DFT may not use (10 atoms): 12 s on 4 vCPUs (AMD EPYC).", "Our DFT code, r²SCAN single point, 3 runs (10 atoms): from 5 s (32 k-points) to 10 s (200 k-points) on 4 vCPUs (AMD EPYC), summing to 25 s.", "Our DFT code, r²SCAN relaxation (10 atoms, 75 k-points, 4 steps): 9 s on 4 vCPUs (AMD EPYC).", "Our DFT code, r²SCAN single point with band energies, 2 runs (10 atoms, 75 k-points): 8 s (bands at 19 k-points) and 12 s (bands at 49 k-points) on 4 vCPUs (AMD EPYC).", "Our DFT code, r²SCAN+SOC single point with band energies (10 atoms, 32 k-points, bands at 8 k-points): 14 s on 4 vCPUs (AMD EPYC).", "Our DFT code, r²SCAN+SOC single point with band energies (10 atoms, 32 k-points, with a search for the band edges over many further k-points): 10 s on 16 vCPUs (AMD EPYC).", "Together these used 8.0 vCPU-minutes."]}}